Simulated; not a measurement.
{"conductor": "NbAs (TaAs type)", "space_group": "I4_1md (109)", "shape": "a free-standing (112) film whose faces are the two unlike sides of one cut, with the upper ending in Nb", "atoms_in_the_bare_cut's_repeat": "Nb4As4", "nominal_thickness_nm_at_r²SCAN's_lattice": 0.45, "series": ["The (112) films of NbAs (TaAs type) whose faces are the two unlike sides of one cut, with the upper ending in Nb"], "about": "The ballistic conductance counts the channels that are open along the current, with the atoms at rest. It's the most that this perfect periodic structure could pass, with ideal contacts, and isn't a resistivity: a real line conducts far less once it's longer than a mean free path, and roughness can scatter its surface's states most.", "method": "Plane-wave PAW DFT in VASP, in r²SCAN, PBEsol, RPBE and PBEsol+SOC, at 450 eV, with the datasets As and Nb_pv, about 15 Å of vacuum and no dipole correction. The structure is r²SCAN's, and in PBEsol and RPBE it's scaled evenly to that method's own bulk volume, without being relaxed again. PBEsol+SOC adds spin–orbit coupling to PBEsol's converged potential, without further self-consistency. The self-consistent run, which gives the work function, has a Gaussian smearing of 0.06 eV, and k-points that span 60 Å or more. In its fixed potential we took the bands and their slopes at 345 k-points in r²SCAN, on a mesh that is 2 times as fine near the Fermi level. Our own script then continued each level linearly across its cell of that mesh, found the chemical potential at 300 K, and averaged the number of open channels over the electrons' energies. The bulk's values are calculated likewise, along the same direction, with our tests' finer mesh and shorter step, which may still leave them a few per cent too high. The nominal thickness is that of a layer that holds the conductor's atoms at the bulk's mean volume for an atom. The excess energy is at 0 K, over as much of the bulk crystal as its atoms make. 1 fΩ m² is 10⁻¹⁵ Ω m², and one quantum is 77.5 µS.", "structure_found_by": "It's a flat cut through the crystal. It keeps r²SCAN's bulk lattice along its plane, in the shortest repeat. PBEsol relaxed all its atoms, both as cut and from a shaken start with no symmetry. The shaken one ended no lower, to within 5 meV, so r²SCAN then relaxed the other. Longer repeats and other packings weren't searched, so it needn't be the lowest form, and a real film might reconstruct or break up. r²SCAN's relaxation has 0.1 eV of smearing, and k-points that span 40 Å or more. With those it also tried a start with parallel moments and one with mixed signs. No moment of 0.1 μB stayed that lowers the cell by 3 meV, so the final runs start with no spin.", "tests": "Our sums gave free electrons' exact conductance within 1% in one, two and three dimensions, but they can miscount at a node or a small gap, usually upwards, unless the mesh there is very fine. Several metals' bulk conductances are within about 1% of those that a second code, our DFT code, gave by another method, and CoSi's and CuAl2's within 3%. A finer mesh moved most tested bulks' by at most about 1%. In seven films, of Cu, Ru, Mo, NiAl, MoP, CoSi and NbAs, a cutoff of 600 eV, 5 Å more vacuum, denser k-points or a finer mesh for the bands moved r²SCAN's conductance by at most 1.1%, its excess energy by 0.4% and its work function by 0.03 eV (0.7%). ", "lab_check": "The conductance hasn't been checked against measurements. The work functions missed our check, on 24 clean faces of ten elements, in films of 1.5 nm or more, against Derry, Kern and Worth's recommended values (as arXiv:1902.07811 quotes them). On average r²SCAN's were 0.28 eV (5.9%) off, PBEsol's 0.20 eV (4.2%) and RPBE's 0.41 eV (8.7%), mostly too low, where our mark was 5%. Their changes between faces were 38 to 43% off, against a mark of 35%, though about 89% had the right sign.", "doubts": ["Some of these results are doubtful; see the notes after them."], "results": {"r²SCAN": {"ballistic_conductance_along": {"[1-10]": {"in_quanta_of_2e2_over_h_per_nm_of_width": 0.0276, "per_area_of_the_cross_section_per_fOhm_m2": 0.0047, "the_bulk's_per_fOhm_m2": 0.0521, "over_the_bulk's": 0.0904, "quanta_with_the_chemical_potential_shifted_by_eV": {"-0.2": 2.35, "-0.1": 0.514, "+0.1": 0.316, "+0.2": 1.3}, "conductivity_over_the_bulk's_if_all_states_had_one_lifetime": 0.0297}, "[11-1]": {"in_quanta_of_2e2_over_h_per_nm_of_width": 0.0325, "per_area_of_the_cross_section_per_fOhm_m2": 0.0056, "the_bulk's_per_fOhm_m2": 0.0291, "over_the_bulk's": 0.191, "quanta_with_the_chemical_potential_shifted_by_eV": {"-0.2": 2.77, "-0.1": 0.513, "+0.1": 0.454, "+0.2": 1.64}, "conductivity_over_the_bulk's_if_all_states_had_one_lifetime": 0.105}}, "gap_eV": 0.18, "density_of_states_at_the_chemical_potential_per_eV_and_atom_of_the_conductor": 0.0155, "the_bulk's_density_of_states": 0.0445, "mean_of_the_two_faces'_work_functions_eV": 4.6, "excess_energy_eV_per_atom": 0.709, "excess_energy_per_nominal_surface_J_m2": 1.45}, "PBEsol": {"lengths_scaled_by": 0.9915, "ballistic_conductance_along": {"[1-10]": {"in_quanta_of_2e2_over_h_per_nm_of_width": 0.195, "per_area_of_the_cross_section_per_fOhm_m2": 0.0336, "the_bulk's_per_fOhm_m2": 0.0565, "over_the_bulk's": 0.595, "quanta_with_the_chemical_potential_shifted_by_eV": {"-0.2": 2.79, "-0.1": 1.4, "+0.1": 0.878, "+0.2": 1.73}, "conductivity_over_the_bulk's_if_all_states_had_one_lifetime": 0.237}, "[11-1]": {"in_quanta_of_2e2_over_h_per_nm_of_width": 0.201, "per_area_of_the_cross_section_per_fOhm_m2": 0.0347, "the_bulk's_per_fOhm_m2": 0.0316, "over_the_bulk's": 1.1, "quanta_with_the_chemical_potential_shifted_by_eV": {"-0.2": 3.13, "-0.1": 1.54, "+0.1": 1.05, "+0.2": 2.09}, "conductivity_over_the_bulk's_if_all_states_had_one_lifetime": 0.659}}, "density_of_states_at_the_chemical_potential_per_eV_and_atom_of_the_conductor": 0.088, "the_bulk's_density_of_states": 0.0483, "mean_of_the_two_faces'_work_functions_eV": 4.62, "excess_energy_eV_per_atom": 0.806, "excess_energy_per_nominal_surface_J_m2": 1.68}, "RPBE": {"lengths_scaled_by": 1.0074, "ballistic_conductance_along": {"[1-10]": {"in_quanta_of_2e2_over_h_per_nm_of_width": 0.127, "per_area_of_the_cross_section_per_fOhm_m2": 0.0216, "the_bulk's_per_fOhm_m2": 0.0556, "over_the_bulk's": 0.389, "quanta_with_the_chemical_potential_shifted_by_eV": {"-0.2": 2.75, "-0.1": 1.21, "+0.1": 0.757, "+0.2": 1.66}, "conductivity_over_the_bulk's_if_all_states_had_one_lifetime": 0.149}, "[11-1]": {"in_quanta_of_2e2_over_h_per_nm_of_width": 0.135, "per_area_of_the_cross_section_per_fOhm_m2": 0.023, "the_bulk's_per_fOhm_m2": 0.0312, "over_the_bulk's": 0.737, "quanta_with_the_chemical_potential_shifted_by_eV": {"-0.2": 3.04, "-0.1": 1.28, "+0.1": 0.926, "+0.2": 1.97}, "conductivity_over_the_bulk's_if_all_states_had_one_lifetime": 0.437}}, "density_of_states_at_the_chemical_potential_per_eV_and_atom_of_the_conductor": 0.0654, "the_bulk's_density_of_states": 0.0529, "mean_of_the_two_faces'_work_functions_eV": 4.41, "excess_energy_eV_per_atom": 0.591, "excess_energy_per_nominal_surface_J_m2": 1.19}, "PBEsol+SOC": {"lengths_scaled_by": 0.9915, "ballistic_conductance_along": {"[1-10]": {"in_quanta_of_2e2_over_h_per_nm_of_width": 0.207, "per_area_of_the_cross_section_per_fOhm_m2": 0.0358, "the_bulk's_per_fOhm_m2": 0.0474, "over_the_bulk's": 0.754, "quanta_with_the_chemical_potential_shifted_by_eV": {"-0.2": 2.8, "-0.1": 1.41, "+0.1": 0.875, "+0.2": 1.74}, "conductivity_over_the_bulk's_if_all_states_had_one_lifetime": 0.336}, "[11-1]": {"in_quanta_of_2e2_over_h_per_nm_of_width": 0.212, "per_area_of_the_cross_section_per_fOhm_m2": 0.0365, "the_bulk's_per_fOhm_m2": 0.0274, "over_the_bulk's": 1.33, "quanta_with_the_chemical_potential_shifted_by_eV": {"-0.2": 2.99, "-0.1": 1.53, "+0.1": 1.03, "+0.2": 2.08}, "conductivity_over_the_bulk's_if_all_states_had_one_lifetime": 0.887}}, "density_of_states_at_the_chemical_potential_per_eV_and_atom_of_the_conductor": 0.0934, "the_bulk's_density_of_states": 0.0473}}, "agreement_on_the_conductance_per_area": {"[1-10]": {"range_across_methods_as_percent_of_their_mean": 130, "it_is": "below the bulk's in every method"}, "[11-1]": {"range_across_methods_as_percent_of_their_mean": 124, "it_is": "above the bulk's in some methods, and below it in others"}}, "inside_the_film": {"about": "In r²SCAN.", "layers": 4, "spacings_of_the_top_layers_in_the_bulk_and_here_A": [[0.372, -0.431], [1.893, 1.946], [0.372, 1.021]]}, "structure_in_r²SCAN": {"repeat_A": [[4.9062, 0.0, 0.0], [0.0, 6.3826, 0.0]], "currents'_directions": {"[1-10]": [1.0, 0.0, 0.0], "[11-1]": [0.0, -1.0, 0.0]}, "atoms_A": [["As", 1.337, 3.166, 7.17], ["As", -0.11, -0.025, 7.17], ["Nb", 3.868, 2.168, 8.19], ["Nb", 2.265, 5.359, 8.19], ["As", 3.707, 4.109, 10.136], ["As", 2.426, 0.918, 10.136], ["Nb", 1.22, 3.263, 9.704], ["Nb", 0.007, 0.072, 9.704]]}, "notes_on_the_results": {"doubts": ["In r²SCAN, PBEsol, RPBE and PBEsol+SOC it has a gap, so only thermal carriers conduct, and their number is very unsure, as these functionals usually underestimate gaps. The work function is then counted from within that gap."]}, "run_times": ["r²SCAN relaxation of a bulk crystal, in VASP, 2 runs (4 atoms): 49 to 277 s each on 16 vCPUs (AMD EPYC).", "r²SCAN bands of a bulk crystal, in VASP (4 atoms): 8,225 s on 32 vCPUs (AMD EPYC).", "PBEsol relaxation of a bulk crystal, in VASP, 2 runs (4 atoms): 22 to 97 s each on 16 vCPUs (AMD EPYC, Intel Xeon).", "PBEsol bands of a bulk crystal, in VASP (4 atoms): 2,937 s on 32 vCPUs (AMD EPYC).", "RPBE relaxation of a bulk crystal, in VASP, 2 runs (4 atoms): 27 to 112 s each on 16 vCPUs (AMD EPYC, Intel Xeon).", "RPBE bands of a bulk crystal, in VASP (4 atoms): 5,113 s on 32 vCPUs (AMD EPYC).", "PBEsol bands with spin–orbit coupling of a bulk crystal, in VASP (4 atoms): 16,429 s on 32 vCPUs (AMD EPYC).", "PBEsol relaxation of a film, in VASP, 2 runs (8 atoms): 326 to 1,135 s each on 16 vCPUs (AMD EPYC, Intel Xeon).", "r²SCAN relaxation of a film, in VASP (8 atoms): 693 s on 16 vCPUs (AMD EPYC).", "r²SCAN single point of a film, in VASP, 2 runs (8 atoms): 559 to 754 s each on 16 vCPUs (AMD EPYC, Intel Xeon).", "r²SCAN bands of a film, in VASP (8 atoms): 4,328 s on 16 vCPUs (AMD EPYC).", "r²SCAN single point of a bulk crystal, in VASP (4 atoms): 578 s on 16 vCPUs (AMD EPYC).", "PBEsol bands of a film, in VASP (8 atoms): 1,339 s on 16 vCPUs (AMD EPYC).", "PBEsol single point of a bulk crystal, in VASP (4 atoms): 184 s on 16 vCPUs (AMD EPYC).", "RPBE bands of a film, in VASP (8 atoms): 1,551 s on 16 vCPUs (AMD EPYC).", "RPBE single point of a bulk crystal, in VASP (4 atoms): 265 s on 16 vCPUs (AMD EPYC).", "PBEsol bands with spin–orbit coupling of a film, in VASP (8 atoms): 6,323 s on 16 vCPUs (Intel Xeon)."]}